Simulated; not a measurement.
{"formula": "Nb2Co3Ge", "space_group": "P6_3/mmc", "property": "optical response and colour of a metal", "method": {"name": "r²SCAN", "program": "dft", "known_error": "In our tests on 21 metals, its reflectance near 633 nm missed the measured one by 4 percentage points in the median, but by 19 to 28 in copper, TiN and AuAl₂, and in an earlier test by 38 in VN."}, "notes": ["The spectrum is that of independent particles, without local fields or spin–orbit coupling. The free electrons' damping isn't calculated, but taken as 0.1 eV. The transitions between bands are smeared by 0.1 eV, and their lifetimes, which would smooth peaks and dips, are left out.", "A reflectance is a flat surface's at normal incidence, and the colour is that of its mirror reflection in daylight. They and ε are means over polarisations. The film is free-standing and has that mean ε, and the sunlight is AM1.5G. The sphere is far smaller than the wavelength, and a value for a range is a mean over photon energy.", "These are the figures of the magnetic order that is given, and can change much with that order. The plasma energy and colour can be far off if the moments are false.", "The lowest plasmon is taken as the first energy at which ε₁ rises through zero with an ε₂ under 2, or under 5 if that zero is sharp. The strongest peak of energy loss can lie far higher. Over 8 eV ε₁ often grazes zero, so the plasmon can be many eV wide, and another zero could have counted. Its energy hasn't been tested against measurement.", "The remaining notes are on the crystal's structure and ground state.", "r²SCAN puts the magnetic metals Cr, Fe and Co too low in energy beside many of their compounds, so one that has been made can seem unstable, most of all where that element is among its competing phases.", "r²SCAN can give a metal moments that are too large, or that the real one lacks, and can choose the wrong order."], "structure": {"cell": {"a": 4.839, "c": 8.08}, "sites": [["Nb", "4f", "1/3", "2/3", 0.0694], ["Co", "6h", 0.8268, 0.6536, 0.25], ["Ge", "2a", 0, 0, 0]], "relaxed_in": "r²SCAN", "starting_structure": "a calculated one from the Materials Project"}, "values": {"unscreened_plasma_energy_of_free_electrons_eV": 3.07, "least_unscreened_plasma_energy_over_polarisations_eV": 2.46, "polarisation_of_plasmon_and_onset": "along c", "lowest_plasmon_eV": 20.27, "interband_onset_eV": null, "reflectance_percent": {"450 nm": 53, "550 nm": 56, "633 nm": 58, "650 nm": 58}, "permittivity_at_633_nm": {"ε1": -0.52, "ε2": 25}, "interband_ε2": {"0.5 eV": 62, "0.75 eV": 59, "1 eV": 49, "1.25 eV": 45, "1.5 eV": 34, "2 eV": 24, "3 eV": 19, "5 eV": 9.8}, "plasmonic_quality_−ε1/ε2_at_633_nm": 0.02, "colour_CIELAB": {"L*": 79, "a*": 1, "b*": 2, "C*": 2}, "sunlight_absorbed_by_an_opaque_piece_percent": 40, "daylight_through_a_10_nm_film_percent": 19, "width_of_hyperbolic_range_eV": 0.0, "absorption_of_a_small_sphere_in_water_um2_per_um3": {"400 to 700 nm": 12, "700 to 1350 nm": 3.8}, "mean_interband_ε2_from_800_to_2500_nm": 50}, "ground_state": {"method": "r²SCAN", "program": "dft", "energy_above_hull_meV_per_atom": 53, "magnetic_order": "ferromagnetic"}, "notes_on_the_results": {"notes": ["The free electrons' plasma energy is 3.07 eV (2.5 across c and 4.0 along c). The plasmon is given for light polarised along c, where the crystal conducts best. That polarisation's ε₁ first rises through zero at 0.62 eV, but with an ε₂ of 71 that is too damped to count as a plasmon. The lowest zero that is sharp, or has little loss, is the plasmon at 20.27 eV.", "For light polarised along c, the ε₂ of the transitions between bands is already over 1 at 0.3 eV, the lowest energy that is looked at, so no onset is given. A clear window, in which it stays under 1 just above the plasmon, is looked for only where the plasmon lies under 5 eV.", "At 633 nm, by axis, ε is 0.13 + 26i across c and −1.8 + 23i along c.", "The absorption of a small sphere of it in water has no strong, clear peak between 0.5 and 5 eV, but rises to 53 μm² per μm³ by 5 eV. The sphere's plasmon needs ε₁ near −3.5 and a small ε₂.", "From 0.79 eV to 2.89 eV, ε₁ is negative for one polarisation and positive for another, and that is the widest of several such stretches. But to count as hyperbolic it has to be larger in size than ε₂ in both, and no such range is 0.05 eV wide. Within that stretch it comes nearest at 1.00 eV, where ε is 19 + 49i across c and −15 + 51i along c."]}, "run_times": {"this_property": ["r²SCAN single point with independent-particle optics (12 atoms, 600 k-points, 202 bands, k·p interpolation between the k-points, spin-polarised): 1.9 min on 16 vCPUs (AMD EPYC)."]}}